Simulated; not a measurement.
{"formula": "CdZnSe2", "space_group": "Pmn2_1", "property": "point defect", "of": {"defect": "F on Se's site", "site": ["Se", "2a", 0, 0.1042, 0.6106]}, "method": {"name": "r²SCAN+rVV10 supercell at one k-point, searched from several starting structures in PBEsol, corrected for its size, and set against HSE06's band edges", "program": "VASP 6.6.1, with our DFT code for the band edges and the permittivity, and pydefect 0.10.1 for the correction", "known_error": "Twenty donors' levels were 0.15 eV from measured ones on average, but the seven deeper than 0.1 eV were 0.4 off and the worst 1.4; formation energies were 0.5 eV off for Schottky and Frenkel pairs, nearly all in halides, and a like calculation of neutral oxygen vacancies was 0.8 eV off."}, "notes": ["Charges from +1 to −1 were calculated, in a supercell of 48 atoms whose images lie 9.9 Å apart. There, at one mean-value k-point, away from Γ, VASP relaxed 13 defect structures with PBEsol, and then, with r²SCAN+rVV10, the best at each charge that the defect held. A relaxation stops, often at its first step in the second functional, once it is predicted to gain under 4 meV more in the first or 8 meV in the second, and that gain is counted. One that runs out of steps may have up to 50 meV left. The size correction (after Kumagai and Oba) uses a static permittivity of 9.4 to 9.8 by axis. Of two sites it is on the one that is lowest at a charge of +1, by 0.23 eV in PBEsol. Its other charges were started only there, and on another site its levels may differ.", "Only the nearest neighbours are listed, so longer bonds may be left out.", "The remaining notes are on the crystal's structure and ground state.", "The gap in r²SCAN+rVV10 is typically 20 to 30% too narrow, by our tests."], "values": {"host_band_gap_eV": 1.85, "stable_charges": [1, -1], "transition_levels": [{"charges": "+1/-1", "above_valence_band_eV": 1.42, "below_conduction_band_eV": 0.43}], "formation_energy_with_fermi_level_at_valence_band_top_eV": {"+1": -0.21, "0": 1.4, "-1": 2.63}, "formation_energy_with_fermi_level_in_mid_gap_eV": 0.71, "growth_for_these_energies": {"favours_the_defect": "most", "chemical_potentials_from_elements_at_0_K_eV": {"F": -3.83, "Se": -1.45}, "in_equilibrium_with": ["the phases into which the crystal would decompose, in its place", "elemental Cd", "solid CdSe from the Materials Project", "solid ZnSe from the Materials Project", "solid ZnF₂ from the Materials Project"]}, "capture_of_a_carrier": {"charge_before": -1, "captures": "hole", "zero_phonon_line_eV": 1.23, "relaxation_energy_eV": 0.57, "mean_phonon_energy_meV": 19, "huang_rhys_factor": 29.8, "classical_barrier_to_nonradiative_capture_eV": 0.19, "emission_peak_if_radiative_eV": 0.66, "emission_width_at_300_K_eV": 0.41}}, "structure": {"cell": {"a": 4.119, "b": 7.26, "c": 6.751}, "sites": [["Cd", "2a", 0, 0.0935, 0], ["Zn", "2a", 0, 0.4228, 0.4973], ["Se", "2a", 0, 0.1042, 0.6106], ["Se", "2a", 0, 0.4351, 0.1325]], "relaxed_in": "r²SCAN+rVV10", "starting_structure": "a calculated one from the Alexandria database"}, "ground_state": {"method": "r²SCAN+rVV10", "program": "our DFT code", "energy_above_hull_meV_per_atom": 17, "magnetic_order": "none"}, "notes_on_the_results": {"notes": ["Aligned by the mean electrostatic potential, HSE06's valence-band top lies 0.29 eV below r²SCAN+rVV10's, and its conduction-band bottom 0.25 eV above r²SCAN+rVV10's, whose gap is 1.32 eV with the supercell's settings. Unless it is said below, a deep level stays put while those edges move, so its depth changes by that edge's shift.", "The level (+1/−1) takes more than one electron at once (negative U), and there the charge 0 lies 0.19 eV higher.", "At a charge of +1, it has 3 Cd at 2.32 to 2.34 Å, where Se had 1 Zn at 2.44 Å and 3 Cd at 2.62 Å (of which 1 Zn is now 3.57 Å away), and lies 0.6 Å off the site. At a charge of −1, it has 1 Zn at 1.92 Å and 3 Cd at 2.41 to 2.67 Å, where Se had 1 Zn at 2.44 Å and 3 Cd at 2.62 Å, and lies 0.9 Å off the site.", "These energies put the crystal 17 meV per atom above its competing phases of other formulas, which is within the functional's error, so it is taken as level with them, which narrows the chemical potentials' range or fixes them.", "At a charge of −1 the defect can capture a hole from the valence-band top, which frees 1.23 eV. The atoms then move, by 8.3 amu^½ Å in mass-weighted distance, and give 0.57 eV to phonons, so the emission peaks at 0.66 eV. Of that relaxation, 0.08 eV is the correction for the cell's size, mostly for the ions' polarisation beyond it. The motion and its forces are only those within the cell. By the forces that set off that motion, the phonons' mean energy is 19 meV, and so the Huang–Rhys factor is 30. That makes the band 0.25 eV wide at half its height in the cold, and 0.41 eV at 300 K. The two states' parabolas cross 0.19 eV up, which is the classical barrier to capture without light. Any error in HSE06's gap passes into these energies. This capture is at the level (0/−1), 1.23 eV above the valence-band top and 0.62 eV below the conduction-band bottom. That isn't among the levels above, since the state at a charge of 0 misses being stable by 0.19 eV where it comes nearest. In that state, with one unpaired electron and 58% of the atoms' spin on two Cd, one F and two Se, it has 1 Zn at 2.01 Å and 3 Cd at 2.46 to 2.57 Å, where Se had 1 Zn at 2.44 Å and 3 Cd at 2.62 Å, and lies 0.5 Å off the site. Stiff modes rule the phonons' mean energy, so the Huang–Rhys factor is a lower bound. In our tests in GaN, this method's emission peaks were 0.15 to 0.9 eV too low.", "F₂ is taken as no richer than at 1000 K and 1 bar, and all else is at 0 K. With the Fermi level less than 0.21 eV above the valence-band top its energy is below zero, so it would form until it had pushed the Fermi level back.", "The remaining notes are on the crystal's structure and ground state.", "Another structure of this formula, one built by analogy in space group I-42d, lies 13 meV per atom below the crystal."]}, "run_times": {"this_property": ["Our DFT code, r²SCAN single point, 2 runs (8 atoms): 6 s (54 k-points) and 13 s (180 k-points) on 4 vCPUs (AMD EPYC).", "Our DFT code, r²SCAN single point with band energies, 3 runs (8 atoms): from 7 s (54 k-points, bands at 4 k-points) to 16 s (108 k-points, bands at 4 k-points) on 4 vCPUs (AMD EPYC), summing to 36 s.", "Our DFT code, HSE06 single point (8 atoms, 108 k-points): 83 s on 16 vCPUs (AMD EPYC).", "Our DFT code, r²SCAN DFPT Γ-point phonons, permittivity and Born charges with their ground state (8 atoms, 128 k-points, further k-points of its own for the field's response): 2.5 min on 16 vCPUs (AMD EPYC).", "pydefect, finite-size charge corrections, 12 runs: 2 s each on 4 vCPUs (AMD EPYC), summing to 24 s.", "Its runs, timed or not, include those on the perfect crystal, and any on an element, but not those behind its hull of competing phases."]}}